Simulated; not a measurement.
{"formula": "Bi3InO6", "space_group": "R-3", "property": "elastic stiffness", "method": {"name": "r²SCAN, from the stresses under strains of about 1% with the atoms relaxed, at 0 K", "program": "dft", "known_error": "In our tests of r²SCAN on semiconductors and insulators without moments, the bulk modulus was typically 6% from the measured one (167 crystals), and the shear modulus 4%, mostly too high (57)."}, "notes": ["The constants are the independent ones, in Voigt's notation, with x along a and y in the plane of a and b.", "The first three moduli are a polycrystal's, as Hill's means of Reuss's and Voigt's bounds, and they give the sound speeds and the Debye temperature. The hydrostatic bulk modulus is a single crystal's, in the limit of zero pressure. The minimum conductivity is Cahill's estimate of what vibrations alone would carry in the same solid fully disordered, at high temperature, and isn't the crystal's.", "An elastically stable crystal can still have unstable vibrations.", "The values leave out spin–orbit coupling.", "The remaining notes are on the crystal's structure and ground state.", "With spin–orbit coupling a gap in r²SCAN is usually too narrow, so it needn't be nearer the real one than the gap without."], "values": {"bulk_modulus_GPa": 69.3, "shear_modulus_GPa": 32.3, "young_modulus_GPa": 83.9, "poisson_ratio": 0.3, "elastically_stable": true, "elastic_constants_GPa": {"C11": 115, "C12": 43.6, "C13": 49.6, "C33": 108, "C44": 31.7, "C14": -4.4, "C15": -4.7}, "density_g_per_cm3": 8.41, "hydrostatic_bulk_modulus_GPa": 69.3, "bulk_modulus_bounds_GPa": [69.3, 69.3], "shear_modulus_bounds_GPa": [31.8, 32.9], "universal_anisotropy_index": 0.18, "bulk_over_shear_modulus": 2.14, "young_moduli_along_x_y_z_GPa": [85.8, 85.8, 76.8], "linear_compressibilities_along_x_y_z_per_TPa": [4.77, 4.77, 4.89], "longitudinal_sound_speed_km_per_s": 3.66, "transverse_sound_speed_km_per_s": 1.96, "mean_sound_speed_km_per_s": 2.19, "debye_temperature_K": 256, "minimum_lattice_thermal_conductivity_W_per_m_K": 0.65}, "structure": {"cell": {"a": 10.327, "c": 10.749}, "sites": [["Bi", "18f", 0.05, 0.2571, 0.2031], ["In", "3a", 0, 0, 0], ["In", "3b", 0, 0, 0.5], ["O", "18f", 0.0202, 0.1725, 0.8715], ["O", "18f", 0.0562, 0.2017, 0.3936]], "relaxed_in": "r²SCAN", "starting_structure": "a calculated one from the Alexandria database"}, "ground_state": {"method": "r²SCAN", "program": "dft", "energy_above_hull_meV_per_atom": 59, "magnetic_order": "none"}, "notes_on_the_results": {"notes": ["The remaining notes are on the crystal's structure and ground state.", "Without spin–orbit coupling, a wide gap in r²SCAN of an oxide of Bi is typically within about 10% of the measured edge of absorption."]}, "run_times": {"this_property": ["r²SCAN relaxation in a fixed cell for the elastic constants (20 atoms, 81 k-points, 6 steps): 4 s on one H100 GPU.", "r²SCAN relaxation in a fixed cell for the elastic constants (20 atoms, 81 k-points, 6 steps): 36 s on 16 vCPUs (AMD EPYC).", "r²SCAN relaxation in a fixed cell for the elastic constants, 3 runs (20 atoms, 81 k-points): from 24 s (4 steps) to 79 s (6 steps) on 4 vCPUs (AMD EPYC 9R45), summing to 3.0 min.", "Together these used 21 vCPU-minutes and 4 s of an H100."]}}